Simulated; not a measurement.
{"formula": "CaAg4Sn12", "space_group": "Im-3", "property": "orbital make-up of the electronic states", "method": {"name": "r²SCAN, with Löwdin's projections of the states", "program": "our DFT code", "known_error": "In our tests on 61 crystals, our DFT code and VASP agreed within 0.05 eV on a centre and 1 point on a share nine times in ten, but another choice of orbitals often changes a share by 10 to 60% of itself, and typically moves a centre by 0.1 eV, or by 0.3 for an early metal's d and 0.7 for a metal's p."}, "notes": ["Our DFT code projects the states on free atoms' orbitals, made orthogonal by Löwdin's method, and our own script averages over energy, so counts and shares are approximate.", "A shell's centre is the mean energy of the middle 80% of its filled states, over all its element's atoms, and its marks are the means around their 10% and 90% points. Its count includes its share of the bonds, so a formally empty shell has one too.", "Energies are from the Fermi level, and states are counted down to −12 eV, or −17 for Sn 5s and Sn 5p. A shell may have gaps between its marks, so its centre is a mean and needn't be a level. Weight in a distant band can pull a mark far out, and the centre too.", "Densities of states are of both spins, and are converged to about 5%, except beside narrow peaks and in dips. Those at the Fermi level are averaged over about 0.1 eV, so beside a steep edge they take in its tail.", "The rest of the states lies in shells that aren't named, such as most elements' outer s, or in no orbital, as between the atoms. Most metals' empty p shells aren't projected on, so their neighbours' counts and shares take in part of that weight.", "The empty d shell of Ca is projected on for the shares, and not for the counts.", "The d shell of Ca is wide enough to take in part of the neighbours' states, so its weight at the Fermi level can be too high.", "These states are calculated without spin–orbit coupling, which would split Sn 5p.", "The remaining notes are on the crystal's structure and ground state.", "r²SCAN puts grey tin, the reference for Sn, about 0.1 eV per atom too far below white tin, the metal (against the real difference in Mehl et al., arXiv:2010.07168). So a metal's formation energy can be about 0.1 eV too high for each Sn atom, as our fit to measured intermetallics also finds, with a wide scatter. That changes its energy above the hull only where elemental Sn is a competing phase."], "values": {"filled_shells": {"Ag 4d": {"electrons_per_atom": 9.7, "centre_eV": -5.66, "lower_mark_eV": -6.6, "upper_mark_eV": -4.9}, "Sn 5s": {"electrons_per_atom": 1.6, "centre_eV": -7.06, "lower_mark_eV": -9.6, "upper_mark_eV": -2.6}, "Sn 5p": {"electrons_per_atom": 2.6, "centre_eV": -2.73, "lower_mark_eV": -7.2, "upper_mark_eV": -0.5}}, "states_at_the_fermi_level_per_eV_per_atom": 0.42, "mean_states_per_eV_per_atom_in_ranges_from_the_fermi_level": {"−1.5 to 0 eV": 0.5, "−0.3 to 0 eV": 0.47, "0 to 0.3 eV": 0.46, "0 to 1.5 eV": 0.41}, "shares_at_the_fermi_level_percent": {"Sn 5p": 79, "Sn 5s": 9, "Ca 3d": 3, "Ag 4d": 2, "the rest": 6}, "states_at_the_fermi_level_per_eV_per_atom_of_its_element": {"Ca 3d": 0.19, "Ag 4d": 0.044, "Sn 5s": 0.054, "Sn 5p": 0.47}}, "structure": {"cell": {"a": 9.672}, "sites": [["Ca", "2a", 0, 0, 0], ["Ag", "8c", 0.25, 0.25, 0.25], ["Sn", "24g", 0, 0.1551, 0.3495]], "relaxed_in": "r²SCAN", "starting_structure": "a guess, made by putting other elements into a known structure and scaling its cell"}, "ground_state": {"method": "r²SCAN", "program": "our DFT code", "energy_above_hull_meV_per_atom": 153, "magnetic_order": "none"}, "notes_on_the_results": {"notes": ["Within 1.5 eV of the Fermi level the density of states, per eV and atom and averaged over about 0.1 eV, is highest (0.58) at −1.30 eV. Within 1.5 eV of the Fermi level it is lowest (0.27) at +0.70 eV."]}, "run_times": {"this_property": ["Our DFT code, r²SCAN single point with density of states, 2 runs (17 atoms, 5×5×5 k-mesh, 10×10×10 k-mesh for the density of states): 25 to 41 s each on 16 vCPUs (AMD EPYC).", "Of these, the runs added for the analysis of the shells (methods run: r²SCAN) used 6.7 vCPU-minutes.", "Of these, the runs added for the analysis of the Fermi level (methods run: r²SCAN) used 11 vCPU-minutes.", "A calculation may also rest on runs that weren't added for it."]}}